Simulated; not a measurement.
{"step": "COOH* → CO* + OH*", "face": "Al₃Ti(110)", "about": "Part of a network of reactions for the thermal atomic layer deposition of Al3Ti on itself. The slab was cut from the crystal at rev-vdW-DF2's lattice (a = 3.833, c = 8.610 Å), and is 8.1 Å thick, with its lowest 57% of atoms held and Al outermost. In rev-vdW-DF2 it had the lowest surface energy of 23 endings of 9 low-index faces that aren't polar, each in its smallest cell, at chemical potentials midway between those of the film's equilibria with its two neighbouring solids. In rev-vdW-DF2's tests of this slab with Cl, CO and an adatom, a finer k-mesh than the energies' moved an energy of adsorption by up to 0.03 eV (1.9%), a wider cell (where the site was the same) by 0.007 eV (0.5%), and more held layers by 0.07 eV (4.5%), where the percentages are of those energies' mean size.", "method": "Plane-wave PAW DFT in our DFT code. rev-vdW-DF2 made the structures and vibrations, from starts that learned potentials proposed, and r²SCAN+rVV10, optB88-vdW and RPBE are single points on those structures. optB88-vdW is close kin to rev-vdW-DF2, so their agreement shows little, and RPBE has no dispersion, so it binds large fragments too weakly. A star marks what is adsorbed. Each fragment is alone in its cell on a clean face, where a film that grows is crowded and rough. Energies are electronic, with no zero-point energy unless they say so. The slab is Al66Ti18, with its lowest 48 atoms held, in a cell of 1.40 nm² by 25 Å, with a dipole correction. Its k-mesh is 2×2 shifted for structures and 3×3 shifted for energies, which are extrapolated from a Gaussian smearing of 0.2 eV. Each energy had a search for lower electronic states. rev-vdW-DF2's also tested for a magnet, and the other methods have spin only where it found one. Wavenumbers are with the slab held still, so by the reduced mass the stretch of a bond to one of its atoms is too low, by up to about half where that atom is much the lighter. Reactants and products are each at their lowest found, and apart, from runs that aren't among those timed here. Atoms count as bonded within 1.22 times the sum of their covalent radii plus 0.1 Å, and hollows of different stacking aren't told apart.", "search": "The learned potential PET-MAD began 18 scans and 40 guesses with the bonds half made, and refined the lowest, which it also tried at 24 other places. Another learned potential climbed from 32 copies of the lowest tops. DFT tried 3 of the lowest paths, and a lower one may exist. Moves between sites and conformers are taken to be faster than the step. One calculator jumped between all these structures, which is the likely cause of any warning on its trajectory's energy.", "known_errors": ["Against 15 barriers of small molecules on Ru, Rh, Ir and NiAl, derived from measurements (three are those of functionals that match molecular beams, one of them RPBE), the mean absolute error was 0.41 eV (46% of the mean size) in rev-vdW-DF2, 0.50 (55%) in r²SCAN+rVV10, 0.35 (39%) in optB88-vdW and 0.16 (18%) in RPBE. On average rev-vdW-DF2 put the 7 from the gas 0.56 eV (77%) too low, the 5 splittings on the surface 0.29 eV (31%) too low and the 3 recombinations 0.28 eV (22%) too high. In rev-vdW-DF2, 29 differences between them of over 0.2 eV (0.87 on average) were 58% off, and 86% had the right sign. So rev-vdW-DF2 missed our pass mark (0.2 eV and 25%, with differences under 50% off and 85% right in sign). RPBE met it. Trends between faces are barely tested. No measured case had a halogen, a precursor or a large ligand, or was on Mo or a silicide.", "A random 162 steps were searched again on PET-MAD alone, about three times as hard and from another seed. In rev-vdW-DF2 its top was over 0.1 eV lower (about 14% of a typical barrier) in 24, and that much higher in 11. Only 10 of the lower ones were converged saddles that lead to the products, and those were at most 0.5 eV lower.", "As a test of the program alone, VASP made r²SCAN+rVV10 single points on the same structures for 1099 steps of smaller fragments without spin. Its barriers differed from our DFT code's by a mean 0.004 eV (0.6% of their mean size), and by at most 0.03."], "outcome": "The top is a saddle that was converged on DFT's forces, with a negative curvature along its mode. DFT relaxations from its two sides gave the structures before and after it. Those could stop at 0.05 eV/Å, so either may be a shelf and no true minimum.", "top_above_the_reactants_eV": {"rev-vdW-DF2": 0.3, "r²SCAN+rVV10": 0.37, "optB88-vdW": 0.32, "RPBE": 0.6, "range": "0.30 eV, 75% of their mean size (0.07 eV without RPBE)"}, "reaction_energy_eV": {"rev-vdW-DF2": -1.22, "r²SCAN+rVV10": -1.21, "optB88-vdW": -1.24, "RPBE": -1.05, "range": "0.19 eV, 16% of their mean size (0.03 eV without RPBE)", "signs": "agree"}, "rates": {"about": "By transition-state theory, at kT/h over the highest in free energy of the top and the two sides, with no tunnelling, diffusion or count of equivalent paths. Where two fragments meet, a constant is per site, and is to be multiplied by both coverages. The adsorbate's atoms vibrate harmonically on a rigid slab, with imaginary modes and those under 50 cm⁻¹ raised to that, which understates the entropy of what is loosely bound.", "°C": [200, 300, 400], "forward": {"rev-vdW-DF2_zero_point_change_to_the_top_eV": -0.1, "rev-vdW-DF2_prefactor_over_the_top_at_300_°C_per_s": "3.2e+12", "log10_rate_constant_per_s": {"rev-vdW-DF2": [10.3, 10.7, 11.0], "r²SCAN+rVV10": [9.5, 10.1, 10.5], "optB88-vdW": [10.1, 10.6, 10.9], "RPBE": [7.1, 8.1, 8.8], "range": [3.2, 2.6, 2.2], "range_without_RPBE": [0.8, 0.6, 0.5]}}, "backward": {"rev-vdW-DF2_zero_point_change_to_the_top_eV": -0.01, "rev-vdW-DF2_prefactor_over_the_top_at_300_°C_per_s": "8.6e+11", "log10_rate_constant_per_s": {"rev-vdW-DF2": [-4.1, -1.3, 0.7], "r²SCAN+rVV10": [-4.8, -1.9, 0.1], "optB88-vdW": [-4.5, -1.6, 0.4], "RPBE": [-5.6, -2.5, -0.4], "range": [1.5, 1.2, 1.1], "range_without_RPBE": [0.7, 0.6, 0.6]}}}, "in_rev-vdW-DF2": {"apart": {"COOH*": "O to 1 Al; C to 1 Al", "CO*": "C to 1 Ti", "OH*": "O to 2 Al"}, "along_the_path": {"before": {"eV_against_the_top_on_the_structures_mesh": -0.05, "parting_C2–O3_Å": 1.49, "bonded": "O to 1 Al (×2); C to 2 Al and 1 Ti"}, "top": {"eV_against_the_top_on_the_structures_mesh": 0.0, "parting_C2–O3_Å": 1.72, "bonded": "O to 1 Al (×2); C to 2 Al and 1 Ti"}, "after": {"eV_against_the_top_on_the_structures_mesh": -1.68, "parting_C2–O3_Å": 2.95, "bonded": "O to 1 Al; C to 3 Al and 1 Ti; O to 2 Al"}}, "at_the_top": {"bonds_to_the_slab_Å": {"O1–Al(s)": [1.95], "C2–Ti(s)": [2.13], "C2–Al(s)": [2.35, 2.54], "O3–Al(s)": [1.89]}, "own_bonds_Å": {"O1–C2": 1.27, "C2–O3": 1.72, "O3–H4": 0.98}, "bader_charge_e": -1.55, "bader_charges_e": {"O1": -1.33, "C2": 0.4, "O3": -1.18, "H4": 0.56}, "work_function_eV": {"clean": 4.3, "with_it": 4.18}, "d_band_centre_of_the_bonded_atoms_when_clean_eV": 1.23, "largest_move_of_a_slab_atom_Å": 0.17, "wavenumbers_cm-1": "308i 121 131 237 307 400 452 570 622 899 1301 3549", "structure_Å": "O1 0.00 0.00 1.59; C2 0.47 -0.90 0.82; O3 0.23 -2.36 1.71; H4 -0.46 -2.18 2.38; Al(s) -0.16 1.25 0.10; Ti(s) 1.21 -1.05 -1.17; Al(s) -0.15 -3.25 0.09"}}, "run_times": ["a search for a fragment's poses with the learned potential PET-MAD (88 atoms): 876 s on 16 vCPUs (Intel Xeon).", "a search for a step's saddles with the learned potential PET-MAD (88 atoms): 1,073 s on 16 vCPUs (Intel Xeon).", "rev-vdW-DF2 search for a saddle and its ends in our DFT code, with the learned potential PET-MAD choosing the steps (88 atoms): 498 s on 16 vCPUs (AMD EPYC).", "rev-vdW-DF2 relaxation of a slab in our DFT code (84 atoms): 22 s on 16 vCPUs (AMD EPYC).", "rev-vdW-DF2 single point on a slab in our DFT code, with a search for lower electronic states, 3 runs (84 to 88 atoms): 16 to 236 s each on 16 vCPUs (AMD EPYC, Intel Xeon).", "r²SCAN+rVV10 single point on a slab in our DFT code, with a search for lower electronic states, 2 runs (84 to 88 atoms): 87 to 105 s each on 16 vCPUs (AMD EPYC).", "optB88-vdW single point on a slab in our DFT code, with a search for lower electronic states, 2 runs (84 to 88 atoms): 23 to 35 s each on 16 vCPUs (AMD EPYC).", "RPBE single point on a slab in our DFT code, with a search for lower electronic states, 2 runs (84 to 88 atoms): 21 to 31 s each on 16 vCPUs (AMD EPYC).", "searches for saddles and their ends with a learned potential, and not DFT (88 atoms): 10 s on one shared H100.", "rev-vdW-DF2 force constants of an adsorbate by finite differences in our DFT code (88 atoms): 275 s on 16 vCPUs (AMD EPYC)."]}